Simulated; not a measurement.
{"formula": "La2CuN", "space_group": "Cmcm", "property": "plasma frequency and Fermi velocity", "method": {"name": "r²SCAN", "program": "The DFT code and BoltzTraP2 26.3.1", "known_error": "In our tests on 28 metals, its plasma frequencies missed the measured ones by 13% in the median and were mostly too high, most of all in the magnets Fe and FeSn, at 1.7 and 2.6 times the measured."}, "notes": ["BoltzTraP2 interpolated the bands from 546 irreducible k-points. The sums over the Fermi surface are at 300 K, without spin–orbit coupling. The plasma frequency is Drude's, unscreened. All electrons are taken to have one mean free path λ, which isn't calculated. Correlations that make electrons heavier are left out."], "structure": {"cell": {"a": 3.838, "b": 22.851, "c": 3.903}, "sites": [["La", "4c", 0, 0.0855, 0.25], ["La", "4c", 0, 0.3023, 0.25], ["Cu", "4c", 0, 0.4675, 0.25], ["N", "4c", 0, 0.1952, 0.25]], "relaxed_in": "r²SCAN", "starting_structure": "a calculated one from the Alexandria database"}, "values": {"plasma_frequency_eV": 3.57, "rms_fermi_velocity_1e5_m_per_s": 3.95, "resistivity_times_mean_free_path_1e-16_ohm_m2": 16.4, "lowest_plasma_frequency_eV": 2.34, "highest_plasma_frequency_eV": 4.05, "resistivity_times_mean_free_path_along_best_axis_1e-16_ohm_m2": 13.0, "resistivity_times_mean_free_path_along_worst_axis_1e-16_ohm_m2": 32.1}, "ground_state": {"method": "r²SCAN", "program": "dft", "energy_above_hull_meV_per_atom": 47, "magnetic_order": "none"}, "notes_on_the_results": {"notes": ["The plasma frequency is 4.05 eV along a, 4.04 along c and 2.34 along b, with a root mean square of 3.57. On their own k-mesh, these sums have 0.67 states per eV and atom at the Fermi level.", "The resistivity times λ is 13.0 × 10⁻¹⁶ Ω m² along a, 13.4 along c and 32.1 along b, with a harmonic mean of 16.4."]}, "run_times": {"this_property": ["r²SCAN single point with band energies (8 atoms, 280 k-points, bands at 96 k-points): 37 s on 4 vCPUs (AMD EPYC).", "r²SCAN single point with band energies, 4 runs (8 atoms, 280 k-points): from 18 s (bands at 258 k-points) to 19 s (bands at 320 k-points) on 16 vCPUs (AMD EPYC), summing to 74 s.", "BoltzTraP2, band interpolation and Boltzmann transport, 3 runs (8 atoms): from 3 s (5 bands, 96 irreducible k-points) to 4 s (6 bands, 546 irreducible k-points) on 4 vCPUs (Intel Xeon), summing to 10 s.", "Together these used 23 vCPU-minutes."]}}